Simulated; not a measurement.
{"formula": "RbVO(P2O7)", "space_group": "P2_1/c", "property": "point defect", "of": {"defect": "C on O's site", "site": ["O", "4e", 0.1615, 0.739, 0.3459]}, "method": {"name": "r²SCAN supercell at one k-point, searched from several starting structures in PBEsol, corrected for its size, and set against HSE06's band edges", "program": "VASP 6.6.1, with our DFT code for the band edges and the permittivity, and pydefect 0.10.1 for the correction", "known_error": "Twenty-four acceptors' levels were 0.26 eV from measured ones on average, and mostly too deep; formation energies were 0.5 eV off for Schottky and Frenkel pairs, nearly all in halides, and a like calculation of neutral oxygen vacancies was 0.8 eV off."}, "notes": ["Only the nearest neighbours are listed, so longer bonds may be left out.", "The remaining notes are on the crystal's structure and ground state.", "In our tests on thirteen oxides of pentavalent V, the gap in r²SCAN was from 13% narrower than the measured one to 30% wider, and more often wider."], "caution": "Some of these results are doubtful; see the notes after them.", "values": {"stable_charges": null, "transition_levels": null, "formation_energy_with_fermi_level_at_valence_band_top_eV": null, "formation_energy_with_fermi_level_in_mid_gap_eV": null}, "structure": {"cell": {"a": 4.694, "b": 9.078, "c": 16.617, "beta": 91.62}, "sites": [["Rb", "4e", 0.1487, 0.1654, 0.4187], ["V", "4e", 0.1033, 0.0851, 0.1656], ["P", "4e", 0.3515, 0.0879, 0.7416], ["P", "4e", 0.4077, 0.7043, 0.9002], ["O", "4e", 0.0356, 0.0229, 0.8981], ["O", "4e", 0.0958, -0.0185, 0.7415], ["O", "4e", 0.1615, 0.739, 0.3459], ["O", "4e", 0.2846, 0.253, 0.2554], ["O", "4e", 0.3501, 0.1825, 0.0922], ["O", "4e", 0.3201, 0.6427, 0.9781], ["O", "4e", 0.4141, 0.5335, 0.7003], ["O", "4e", 0.4647, 0.0686, 0.6516]], "relaxed_in": "r²SCAN", "starting_structure": "a measured one from the Crystallography Open Database"}, "ground_state": {"method": "r²SCAN", "program": "our DFT code", "energy_above_hull_meV_per_atom": 0, "magnetic_order": "none"}, "notes_on_the_results": {"notes": ["Charges from +2 to −2 were calculated, in a supercell of 96 atoms whose images lie 9.4 Å apart. There, at one mean-value k-point, away from Γ, VASP relaxed 19 defect structures with PBEsol, and then, with r²SCAN, the best at each charge that the defect held. A relaxation stops, often at its first step in the second functional, once it is predicted to gain under 4 meV more in the first or 8 meV in the second, and that gain is counted. One that runs out of steps may have up to 50 meV left. The size correction (after Kumagai and Oba) uses a static permittivity of 5.5 to 11.6 by axis. Of two sites it is on the one that is lowest at a charge of −2, by 0.21 eV in PBEsol. Its other charges were started only there, and on another site its levels may differ. Of the eight sites that O has, only three were calculated.", "The band edges are HSE06's, by our DFT code, 3.5 eV apart. Aligned by the mean electrostatic potential, HSE06's valence-band top lies 0.79 eV below r²SCAN's, and its conduction-band bottom 0.54 eV above r²SCAN's, whose gap is 2.16 eV with the supercell's settings. Unless it is said below, a deep level stays put while those edges move, so its depth changes by that edge's shift.", "The defect's levels aren't settled, since at a charge of +2, 0 and −1 a run didn't finish or didn't settle.", "The study goes on without counting those runs of the defect, so none of the numbers below is settled. As the Fermi level rises through the gap, the defect's charge goes from +2 to +1, then 0. (+2/+1) lies 0.19 eV above the valence-band top and 3.30 eV below the conduction-band bottom. (+1/0) lies 3.46 eV above the valence-band top and 0.03 eV below the conduction-band bottom.", "At a charge of 0, it has 1 O at 1.32 Å and 1 V at 1.86 Å, where O had 1 P at 1.54 Å and 1 V at 1.88 Å (of which 1 P is now 1.75 Å away), and lies 0.6 Å off the site, and one O atom has moved 0.9 Å towards the defect's site. At a charge of +1, with one unpaired electron and 89% of the atoms' spin on one V, it has 1 O at 1.23 Å and 1 V at 1.95 Å, where O had 1 P at 1.54 Å and 1 V at 1.88 Å (of which 1 P is now 1.82 Å away), and lies 0.9 Å off the site. At a charge of +2, it has 2 O at 1.44 Å and 1 V at 2.00 Å, where O had 1 P at 1.54 Å and 1 V at 1.88 Å (of which 1 P is now 1.87 Å away), and lies 0.8 Å off the site, and 2 O atoms have moved 0.7 to 1.0 Å towards the defect's site.", "Formation energy, not settled: 4.58 eV with the Fermi level in mid-gap (2.64 eV at the valence-band top and 6.29 eV at the conduction-band bottom), under the conditions of growth that favour the defect most, with chemical potentials, counted from the elements at 0 K, of −1.33 eV for C and −1.38 eV for O, in equilibrium with solid CO₂ from the Materials Project and solid RbVP₂O₇ from the Materials Project.", "At a charge of +2 the defect can capture an electron from the conduction-band bottom, which frees 3.30 eV. Its luminescence isn't settled, since with the atoms held the charge of +1 didn't stay on the defect, so these numbers are only for information. The atoms then move, by 16.7 amu^½ Å in mass-weighted distance, and give 2.23 eV to phonons, so the emission peaks at 1.08 eV. Of that relaxation, 0.30 eV is the correction for the cell's size, mostly for the ions' polarisation beyond it. The motion and its forces are only those within the cell. By the forces that set off that motion, the phonons' mean energy is 32 meV, and so the Huang–Rhys factor is 69. That makes the band 0.63 eV wide at half its height in the cold, and 0.85 eV at 300 K. The two states' parabolas cross 0.13 eV up, which is the classical barrier to capture without light. Any error in HSE06's gap passes into these energies.", "At a charge of +2, 0, −1 and −2 at least one starting structure didn't settle, or rearranged the whole cell, and is left out. It didn't settle on every site, so a lower one may have been missed. That near the valence-band top, and at so high a charge, (+2/+1) may not lie in the gap at all, given the error of the correction for the cell's size. (+1/0) lies inside r²SCAN's own conduction band, and is in the gap only if it really stays put while that edge moves to HSE06's.", "The remaining notes are on the crystal's structure and ground state.", "Learned potentials relaxed some other structures of this formula and put them higher, and DFT didn't calculate them, so one may still be lower."]}, "run_times": {"this_property": ["Our DFT code, r²SCAN single point (48 atoms, 16 k-points): 8 s on 16 vCPUs (AMD EPYC).", "Our DFT code, HSE06 single point (48 atoms, 20 k-points): 4.3 min on 32 vCPUs (Intel Xeon).", "Our DFT code, r²SCAN single point with band energies (48 atoms, 30 k-points, bands at 4 k-points): 14 s on 16 vCPUs (AMD EPYC).", "Our DFT code, r²SCAN DFPT Γ-point phonons, permittivity and Born charges with their ground state (48 atoms, 30 k-points, further k-points of its own for the field's response): 4.4 min on 16 vCPUs (AMD EPYC).", "pydefect, finite-size charge corrections, 16 runs: 2 to 4 s each on 4 vCPUs, summing to 41 s.", "Its runs, timed or not, include those on the perfect crystal, and any on an element, but not those behind its hull of competing phases."]}}